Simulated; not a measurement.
{"formula": "PtSn4", "space_group": "P4/nbm", "property": "Mössbauer parameters", "of": {"nucleus": "119Sn"}, "method": {"name": "r²SCAN", "program": "dft", "known_error": "In our tests its isomer shifts missed 27 measured ones by 0.12 mm/s on average, and its splittings were typically a quarter off, and too large for tin(II)."}, "notes": ["The parameters are for atoms at rest. Velocities are for the γ ray of 23.87 keV. The splitting has the sign of eQVzz, for the excited level's tabulated quadrupole moment Q of −132 mb (Stone, IAEA, INDC(NDS)-0833, 2021).", "The isomer shift is against CaSnO₃ or SnO₂, from the density at the nucleus by a straight line that is fitted to the measured shifts of 27 sites. How well it ranks similar crystals hasn't been tested.", "Spin–orbit coupling is left out, which can move the gradients at and beside Pt and Sn. In our tests it moved some heavy elements' by next to nothing, and Bi's in Bi₂Se₃ by over half.", "The remaining notes are on the crystal's structure and ground state.", "r²SCAN puts grey tin, the reference for Sn, about 0.1 eV per atom too far below white tin, the metal (against the real difference in Mehl et al., arXiv:2010.07168). So a metal's formation energy can be about 0.1 eV too high for each Sn atom, as our fit to measured intermetallics also finds, with a wide scatter. That changes its energy above the hull only where elemental Sn is a competing phase."], "structure": {"origin_choice": 2, "cell": {"a": 6.486, "c": 5.704}, "sites": [["Pt", "2a", 0.25, 0.25, 0], ["Sn", "8m", 0.0788, 0.9212, 0.2558]], "relaxed_in": "r²SCAN", "starting_structure": "a calculated one from the Alexandria database"}, "values": {"sites": {"Sn": {"isomer_shift_mm_per_s": 2.49, "quadrupole_splitting_mm_per_s": 0.39, "Vzz_1e21_V_per_m2": -4.61, "asymmetry": 0.3, "Vzz_axis": "at right angles to c"}}}, "ground_state": {"method": "r²SCAN", "program": "dft", "energy_above_hull_meV_per_atom": 71, "magnetic_order": "none"}, "notes_on_the_results": {"notes": ["By Löwdin's projections, Sn's valence shell holds 1.59 s and 2.41 p electrons, of which the p orbital along the axis of Vzz holds 0.85 electrons, and the two across it 0.78 each on average. These counts move charge from anions to cations, so they compare only between sites with like neighbours, and to about 0.03 electron. In our tests an imbalance of under 0.2 electron followed the gradient poorly. In a few test crystals an s electron was worth about +3.6 mm/s of shift, and a p electron −0.4.", "The remaining notes are on the crystal's structure and ground state.", "Another structure of this formula, a measured one (COD 1522862) in space group Ccce, lies 28 meV per atom below the crystal."]}, "run_times": {"this_property": ["r²SCAN single point with electric field gradients (10 atoms, 1,620 k-points): 17 s on 16 vCPUs (AMD EPYC).", "r²SCAN single point with electric field gradients (10 atoms, 768 k-points): 28 s on 4 vCPUs (AMD EPYC).", "r²SCAN single point (10 atoms, 360 k-points): 25 s on 4 vCPUs (AMD EPYC).", "Together these used 8.1 vCPU-minutes."]}}